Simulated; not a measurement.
{"formula": "Si", "space_group": "P6_3/mmc", "property": "Seebeck coefficient against doping and temperature", "of": {"carriers": "electrons"}, "method": {"name": "Boltzmann equation at a constant relaxation time, on HSE06's bands with spin–orbit coupling, as our own script fitted them to its levels and r²SCAN's", "program": "The DFT code and BoltzTraP2 26.3.1", "known_error": "In our tests on 16 doped crystals with gaps under 1 eV in r²SCAN, it missed 66 measured coefficients by 20 μV/K in the median, and nine in ten by under 70."}, "notes": ["BoltzTraP2 interpolated the bands from 293 k-points that symmetry leaves distinct, and misses further points near the edges by about 1 meV.", "Each mass is that of one parabolic band with as many electrons and the same conductivity or Seebeck coefficient. Those are of the electrons alone, and count the undoped crystal's own among them.", "The values without an axis are for grains of all orientations side by side.", "While one sign of carrier conducts, the coefficient depends on how the relaxation time changes with energy, and not on its length. The second set of values has scattering in proportion to the density of states, which in doped crystals missed measurements by more, nearly always falling short, and sometimes had the wrong sign.", "Doping only moves the Fermi level in the static crystal's bands, which is crude at 10²¹ per cm³. Phonon drag and polarons are left out, and whether the crystal can be so doped or so heated isn't calculated."], "caution": "Some of these results are doubtful; see the notes after them.", "values": {"net_doping_per_cm3": [1e+18, 1e+19, 1e+20, 1e+21], "seebeck_coefficient_microvolt_per_K": {"300 K": [-499, -303, -129, -54], "600 K": [-604, -407, -221, -95], "900 K": [-632, -476, -286, -130]}, "seebeck_coefficient_with_scattering_by_density_of_states_microvolt_per_K": {"300 K": [-447, -254, -89, -28], "600 K": [-535, -338, -152, -48], "900 K": [-500, -394, -205, -74]}, "seebeck_coefficient_by_axis_microvolt_per_K": {"a": {"300 K": [-499, -304, -130, -53], "600 K": [-604, -407, -221, -92], "900 K": [-637, -475, -284, -125]}, "c": {"300 K": [-495, -300, -123, -72], "600 K": [-599, -402, -218, -131], "900 K": [-574, -493, -307, -174]}}, "conductivity_over_relaxation_time_1e18_per_ohm_m_s": {"300 K": [0.1, 1.0, 10, 91], "600 K": [0.1, 1.0, 9.8, 90], "900 K": [0.1, 0.96, 9.5, 88]}, "conductivity_over_relaxation_time_by_axis_1e18_per_ohm_m_s": {"a": {"300 K": [0.14, 1.4, 14, 130], "600 K": [0.14, 1.4, 14, 120], "900 K": [0.14, 1.3, 13, 120]}, "c": {"300 K": [0.026, 0.26, 2.5, 19], "600 K": [0.024, 0.24, 2.3, 22], "900 K": [0.026, 0.23, 2.3, 25]}}, "undoped_seebeck_coefficient_microvolt_per_K": {"600 K": -254, "900 K": -199}, "undoped_seebeck_coefficient_with_scattering_by_density_of_states_microvolt_per_K": {"600 K": 193, "900 K": 148}, "undoped_seebeck_coefficient_by_axis_microvolt_per_K": {"a": {"600 K": -348, "900 K": -269}, "c": {"600 K": 305, "900 K": 207}}, "undoped_conductivity_over_relaxation_time_1e18_per_ohm_m_s": {"600 K": 0.00076, "900 K": 0.033}, "undoped_conductivity_over_relaxation_time_by_axis_1e18_per_ohm_m_s": {"a": {"600 K": 0.00098, "900 K": 0.042}, "c": {"600 K": 0.00033, "900 K": 0.015}}, "undoped_carriers_of_each_sign_per_cm3": {"600 K": 4600000000000000.0, "900 K": 2.1e+17}, "fermi_level_above_the_conduction_band_bottom_eV": {"300 K": [-0.08, -0.02, 0.07, 0.27], "600 K": [-0.23, -0.11, 0.03, 0.26], "900 K": [-0.39, -0.22, -0.03, 0.24]}, "conductivity_mass_in_electron_masses": {"300 K": [0.27, 0.27, 0.28, 0.31], "600 K": [0.28, 0.28, 0.29, 0.31], "900 K": [0.29, 0.29, 0.3, 0.32]}, "seebeck_mass_in_electron_masses": {"300 K": [1.0, 1.0, 1.1, 1.8], "600 K": [1.2, 1.2, 1.2, 1.7], "900 K": [1.4, 1.4, 1.4, 1.7]}, "highest_power_factor_over_relaxation_time_1e10_W_per_m_K2_s": {"300 K": 27, "600 K": 82, "900 K": 150}, "doping_at_that_power_factor_per_cm3": {"300 K": 9e+20, "600 K": 1e+21, "900 K": 1e+21}, "seebeck_coefficient_at_that_power_factor_microvolt_per_K": {"300 K": -56, "600 K": -97, "900 K": -130}, "with_a_coefficient_of_at_least_100_microvolt_per_K": {"highest_power_factor_over_relaxation_time_1e10_W_per_m_K2_s": {"300 K": 17, "600 K": 82}, "doping_at_that_power_factor_per_cm3": {"300 K": 1e+20, "600 K": 9e+20}, "seebeck_coefficient_at_that_power_factor_microvolt_per_K": {"300 K": -116, "600 K": -101}}, "gap_of_these_bands_eV": 0.95}, "structure": {"cell": {"a": 3.833, "c": 6.341}, "sites": [["Si", "4f", "1/3", "2/3", 0.0631]], "relaxed_in": "r²SCAN", "starting_structure": "a calculated one from the Materials Project"}, "ground_state": {"method": "r²SCAN", "program": "dft", "energy_above_hull_meV_per_atom": 13, "magnetic_order": "none"}, "notes_on_the_results": {"notes": ["The bands are r²SCAN's, corrected by a fit to HSE06's own levels at 69 k-points. Near the edges the fit misses a point that is left out of it by about 2 meV, on average.", "The bands have a gap of 0.95 eV, against a gap of 0.59 eV in r²SCAN with spin–orbit coupling.", "Within 0.3 eV of their bottom, the conduction bands have minima at M (3 valleys). Valleys with a barrier of under 15 meV between them count as one.", "The undoped crystal's own electrons and holes change the coefficient by 10 μV/K or more up to 10¹⁸ per cm³ at 900 K, and the second set's often at heavier doping and lower temperature too. Those values hang on the gap, and on giving electrons and holes the same relaxation time.", "The undoped values hang on the gap, and the coefficient above all on the assumption that electrons and holes have the same relaxation time. At 600 and 900 K the two sets disagree even in its sign, so the bands alone don't settle it. At 600 K they hold only for a perfect crystal, since a real one's defects can outnumber so few carriers. At 300 K the gap is too wide for the sums to give them.", "The highest power factor is sought among the dopings of 10¹⁷ to 10²¹ per cm³ that give the coefficient the carriers' own sign, and leave the Fermi level within 0.5 eV of the gap. At 900 K it is still rising at one of those limits. At 300 and 600 K its coefficient is under 100 μV/K in size, so the carriers' own conduction of heat would leave a poor thermoelectric.", "The remaining notes are on the crystal's structure and ground state.", "Another structure of this formula, a measured one (COD 4104917) in space group Fd-3m, lies 13 meV per atom below the crystal.", "At its size, the gap in r²SCAN is typically 20 to 40% too narrow, by our tests, and can be under half the real one."]}, "run_times": {"this_property": ["r²SCAN+SOC single point with band energies, 2 runs (4 atoms, 320 k-points): 7 s (bands at 21 k-points) and 10 s (bands at 56 k-points) on 4 vCPUs (AMD EPYC).", "r²SCAN+SOC single point with band energies, 2 runs (4 atoms, 320 k-points): 6 s (bands at 132 k-points) and 9 s (bands at 145 k-points) on 16 vCPUs.", "Gaussian-process model of a hybrid's correction to the bands, 3 runs: 1 to 2 s each on 4 vCPUs (AMD EPYC), summing to 4 s.", "HSE06+SOC single point with band energies, 2 runs (4 atoms, 144 k-points, light settings): 25 s (bands at 28 k-points) and 28 s (bands at 20 k-points) on 16 vCPUs (AMD EPYC).", "BoltzTraP2, band interpolation and Boltzmann transport (4 atoms, 6 bands, 293 irreducible k-points): 8 s on 4 vCPUs (AMD EPYC).", "BoltzTraP2, band interpolation and search for valleys (4 atoms, 6 bands, 293 irreducible k-points): 5 s on 4 vCPUs (AMD EPYC).", "Together these used 20 vCPU-minutes."]}}